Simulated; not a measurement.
{"formula": "GdAuPb", "space_group": "F-43m", "property": "optical response and colour of a metal", "method": {"name": "r²SCAN", "program": "dft", "known_error": "In our tests on 21 metals, its reflectance near 633 nm missed the measured one by 4 percentage points in the median, but by 19 to 28 in copper, TiN and AuAl₂, and in an earlier test by 38 in VN."}, "notes": ["The spectrum is that of independent particles, without local fields or spin–orbit coupling. The free electrons' damping isn't calculated, but taken as 0.1 eV. The transitions between bands are smeared by 0.1 eV, and their lifetimes, which would smooth peaks and dips, are left out.", "A reflectance is a flat surface's at normal incidence, and the colour is that of its mirror reflection in daylight. They and ε are means over polarisations. The film is free-standing and has that mean ε, and the sunlight is AM1.5G. The sphere is far smaller than the wavelength, and a value for a range is a mean over photon energy.", "The remaining notes are on the crystal's structure and ground state.", "r²SCAN can choose the wrong magnetic order in a metal."], "caution": "Some of these results are doubtful; see the notes after them.", "structure": {"cell": {"a": 6.841}, "sites": [["Gd", "4a", 0, 0, 0], ["Au", "4c", 0.25, 0.25, 0.25], ["Pb", "4b", 0.5, 0.5, 0.5]], "relaxed_in": "r²SCAN", "starting_structure": "a measured one from the Crystallography Open Database"}, "values": {"unscreened_plasma_energy_of_free_electrons_eV": null, "lowest_plasmon_eV": null, "interband_onset_eV": null, "reflectance_percent": {"450 nm": 50, "550 nm": 52, "633 nm": 56, "650 nm": 56}, "permittivity_at_633_nm": {"ε1": 5.8, "ε2": 27}, "interband_ε2": {"0.5 eV": 9.3, "0.75 eV": 12, "1 eV": 13, "1.25 eV": 28, "1.5 eV": 29, "2 eV": 26, "3 eV": 15, "5 eV": 6.9}, "colour_CIELAB": {"L*": 77, "a*": 3, "b*": 3, "C*": 4}, "sunlight_absorbed_by_an_opaque_piece_percent": 48, "daylight_through_a_10_nm_film_percent": 21, "width_of_hyperbolic_range_eV": null, "absorption_of_a_small_sphere_in_water_um2_per_um3": {"400 to 700 nm": 13, "700 to 1350 nm": 2.6}, "mean_interband_ε2_from_800_to_2500_nm": 19}, "ground_state": {"method": "r²SCAN", "program": "dft", "energy_above_hull_meV_per_atom": 0, "magnetic_order": "antiferromagnetic"}, "notes_on_the_results": {"notes": ["In this method it is a semimetal, whose few free carriers depend on how the Fermi level is smeared. Their plasma energy comes out about 0.4 eV, which is too rough to count as a value, and the plasmon gets none either.", "Up to 8 eV, the mean ε₂ of the transitions between bands has local peaks of 30 at 1.4 eV, 17 at 3.5 eV and 5.3 at 6.2 eV. It is already over 1 at 0.3 eV, the lowest energy that is looked at, so no onset is given.", "The absorption of a small sphere of it in water has no strong, clear peak between 0.5 and 5 eV, but rises to 75 μm² per μm³ by 5 eV. The sphere's plasmon needs ε₁ near −3.5 and a small ε₂.", "From 3.51 eV to 3.84 eV, ε₁ is negative for one polarisation and positive for another. But to count as hyperbolic it has to be larger in size than ε₂ in both, and no such range is 0.05 eV wide. Within that stretch it comes nearest at 3.68 eV, where ε is −2.4 + 15i at 45° from c and 1.8 + 15i at 55° from b.", "r²SCAN puts the filled d bands of Au too high, so any transitions from them begin too low, in a true metal by some tenths of an eV. These are the figures of the magnetic order that is given, and can change much with that order. The plasma energy and colour can be far off if the moments are false. Its magnetic order, with its orbitals, has less symmetry than the structure, and so adds to any difference between polarisations. Domains, or warmth, would average that part out. r²SCAN misplaces the f levels of Gd, so the transitions from or to them are unreliable.", "The order of its spins splits polarisations that the structure makes alike, so its contrast between polarisations and any hyperbolic range may owe something to that order, and aren't given as values.", "The remaining notes are on the crystal's structure and ground state.", "Spin–orbit coupling takes the ground state's density of states at the Fermi level from 0.02 to 0.06 per eV per atom."]}, "run_times": {"this_property": ["r²SCAN single point with independent-particle optics (6 atoms, 1,372 k-points, 69 empty bands, spin-polarised): 29 min on 16 vCPUs (AMD EPYC)."]}}